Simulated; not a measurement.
{"material": "amorphous SiO₂/largely crystalline HfO₂ with an oxide layer of Tm, at 3.6×10¹⁴ cations/cm²", "family": "thinner and thicker dipole layers between amorphous silica and largely crystalline hafnia", "design": {"dopant": "Tm", "codopant": null, "share": 50, "cations": 4}, "added_cations_1e14_per_cm2": {"Tm": 3.63}, "method": "Learned potentials made this structure. NEP89 quenched the two films, and PET-MAD relaxed them, and then, with every mass set to 25 u, melted the middle of the stack at 5000 K, held it at 3200 K for 4.5 ps, cooled it to 1400 K in 9 ps and then to 100 K, and relaxed it. r²SCAN in our DFT code at 500 eV (PAW, Γ point, dipole correction) then relaxed it for up to 12 steps, towards 0.12 eV/Å. Atoms tagged 0 stayed where the potentials put them, and those tagged 2 moved as one body. The undoped stacks' and crystalline oxides' values were calculated beforehand in our DFT code, with the same PAW files. A threshold shift is the vacuum step of a blank, which is the same stack with a layer of HfO₂, less this stack's. The learned potential is poor for open 4f shells, so it melted Lu in place of Tm, and only the DFT relaxation tells the two apart. There Tm is trivalent, with its 4f electrons held in the core, so their levels are left out of the gap. The blank's layer has as many cations as this one. What HSE06 adds to the blank is taken from a blank with eight. No cell was tested for whether bonds still join the silica to the hafnia.", "check_against_measurements": "At this dose the method failed its check. With La, Al and Y, mean shifts from the blank were 0.165 V off, where predicting no shift gives 0.166, though the three came out in the measured order. From the stack with no layer, which wasn't the check's zero, they were 0.05 V off. The measured values were interpolated or scaled from other doses, and the other elements and quantities are unchecked at this one. No measured shift was compared for Tm.", "limits": "There is no silicon channel, gate metal or fixed charge, and the layer was put at the interface by hand. The potentials have no explicit long-range electrostatics. PET-MAD's energies favour large dipoles more than r²SCAN's do, so it probably exaggerates differences between layers. The slab's free faces can set its gap. The melt's height is fixed by an assumed volume for each oxide, which the added thickness mostly repeats.", "note": "This is one small glass. Its step scatters from glass to glass by 0.6 to 1.2 V, depending on the layer, so only the mean of many is a prediction. A state's shares are as our DFT code divides it among the atoms, and another division would give other shares.", "caution": "Some of these results are doubtful; see the notes after them.", "zero_of_the_shifts": "The blank only adds HfO₂ to HfO₂, which should shift nothing, yet its vacuum step lies 0.21 ± 0.05 V from that of the stack with no layer, for an unknown cause. So the zero of these shifts is unsure by about that much, and those from the blank were mostly more negative than the measured ones. This layer's mean shift is negative from the blank and positive from the stack with no layer, so the calculation doesn't show which way it moves a threshold.", "threshold_shift_of_all_cells_V": {"mean": -0.012, "standard_error": 0.068, "cells": 128, "mean_from_the_stack_with_no_layer": 0.201}, "r2SCAN": {"vacuum_step_hafnia_less_silica_eV": -1.961, "slab_gap_eV": 3.86, "highest_filled_state_shares": {"O": 0.94, "Si": 0.04, "Hf": 0.0, "Tm": 0.02}, "lowest_empty_state_shares": {"O": 0.46, "Si": 0.0, "Hf": 0.54, "Tm": 0.0}, "threshold_shift_V": 0.532, "largest_force_left_eV_per_angstrom": 0.048, "dopants": {"Tm": {"effective_coordination_number": 4.55, "oxygen_bond_angstrom": 2.18, "share_of_its_oxygens_on_Si": 0.59, "share_of_its_oxygens_on_Hf": 0.47}}, "Si_O_Si_bridges": 42, "oxygens_on_one_Si": 12, "O_O_bonds": 0}, "structure_from_the_learned_potentials": {"cell_angstrom": [10.5, 10.5, 28.0], "elements": "O O O O O Si Si O O O O O O O Si O O Si O O O Si Si Si Si O O Si O O O Si O Si O O O O O O O Si O O O Si O Si O O Si Si O O Si O Si O O Si Si O O O Si O Si O O Si O Si O O O O Hf Hf O Hf Hf O O O O O O O O Hf O O Hf Hf O Hf O Hf Hf O O O Hf O Hf Hf O Hf O Hf O O O O Hf O Hf Hf O Hf O Hf O Hf O O O O O O O O O O O O O O O Hf Hf Hf O O O O O O Tm Tm Tm Tm O O", "tags": "0001000011000001111000010111010011111001001001101011111011010011100111102112122122111112222121222111112112221121221212221112111222121122212121121111111111", "positions_angstrom": [[8.595, 2.858, 5.266], [7.49, 2.323, 7.576], [4.572, 2.184, 7.86], [6.88, 6.203, 15.609], [8.938, 7.068, 8.517], [7.246, 3.088, 6.167], [4.482, 1.883, 6.271], [7.182, 4.684, 6.449], [4.924, 4.13, 13.159], [4.721, 9.801, 10.111], [0.291, 10.341, 7.93], [3.583, 8.041, 5.814], [9.866, 8.601, 6.224], [5.073, 6.066, 6.378], [10.054, 2.414, 5.868], [9.802, 3.742, 11.765], [0.319, 6.161, 12.349], [3.99, 2.591, 9.35], [2.966, 1.207, 9.522], [5.875, 2.416, 5.587], [7.478, 7.368, 6.416], [3.532, 6.531, 6.418], [8.811, 2.454, 8.498], [4.131, 9.136, 14.563], [6.568, 6.095, 6.952], [8.59, 3.71, 9.463], [2.135, 9.421, 10.475], [3.352, 3.797, 13.37], [2.935, 6.519, 7.938], [3.462, 4.18, 9.572], [10.207, 0.818, 5.53], [3.209, 9.513, 6.401], [2.779, 4.523, 14.688], [0.746, 9.748, 11.317], [5.172, 7.632, 11.548], [0.709, 0.74, 11.839], [8.998, 1.143, 9.415], [2.65, 5.409, 5.604], [6.499, 6.269, 8.573], [4.992, 2.322, 10.557], [4.184, 0.282, 6.026], [2.167, 3.931, 6.145], [1.398, 5.785, 10.038], [8.343, 9.506, 8.043], [10.048, 2.59, 7.478], [7.698, 6.805, 9.557], [3.03, 2.219, 13.159], [9.527, 10.202, 8.94], [8.194, 5.85, 10.745], [0.786, 3.398, 5.442], [1.691, 5.762, 11.641], [3.967, 7.776, 12.591], [10.026, 9.413, 10.264], [2.782, 6.879, 12.023], [0.096, 7.41, 13.351], [2.064, 4.099, 7.78], [3.207, 10.081, 9.448], [4.283, 7.522, 14.168], [1.741, 9.798, 5.806], [8.488, 4.239, 11.005], [8.673, 8.107, 7.248], [3.147, 9.31, 8.004], [0.623, 8.751, 12.615], [6.428, 9.988, 11.984], [5.922, 8.921, 10.89], [3.262, 2.797, 5.74], [2.335, 5.307, 8.85], [7.14, 8.243, 10.098], [6.084, 1.778, 13.321], [6.395, 3.386, 13.179], [7.825, 9.106, 15.499], [0.245, 10.005, 6.34], [3.916, 2.733, 22.668], [5.54, 2.491, 19.131], [5.898, 0.827, 17.264], [1.475, 2.732, 22.728], [7.337, 1.471, 18.545], [2.624, 4.482, 22.302], [9.124, 7.982, 20.714], [8.879, 3.002, 15.337], [0.036, 6.231, 21.204], [9.165, 9.737, 22.664], [2.192, 7.52, 17.708], [7.504, 7.592, 17.737], [4.648, 6.224, 19.047], [2.662, 10.182, 18.282], [3.772, 9.439, 12.892], [9.164, 2.736, 22.666], [6.723, 2.734, 22.721], [2.623, 0.982, 22.302], [6.404, 0.984, 20.903], [7.899, 10.073, 18.344], [7.87, 4.483, 22.295], [3.353, 4.388, 18.484], [1.475, 9.73, 22.727], [0.038, 2.734, 21.198], [9.127, 0.99, 20.71], [0.99, 1.103, 18.474], [4.231, 0.969, 18.538], [10.047, 6.346, 19.077], [5.034, 7.888, 17.046], [2.763, 2.389, 18.5], [2.623, 7.98, 22.304], [9.963, 8.068, 16.843], [1.145, 5.139, 15.639], [5.286, 6.234, 21.194], [6.4, 4.484, 20.904], [7.871, 7.983, 22.296], [2.908, 9.566, 15.427], [8.561, 7.17, 15.627], [3.876, 0.984, 20.716], [8.894, 1.425, 14.223], [6.724, 6.234, 22.719], [3.917, 9.736, 22.673], [9.182, 8.282, 18.627], [3.875, 7.988, 20.717], [3.754, 8.081, 18.591], [7.873, 0.984, 22.293], [1.152, 0.983, 20.912], [0.039, 9.731, 21.197], [0.866, 7.005, 14.762], [9.388, 4.584, 18.414], [0.236, 3.558, 14.71], [5.286, 2.734, 21.195], [10.411, 2.79, 19.063], [1.692, 4.764, 17.505], [8.394, 2.525, 17.275], [1.15, 4.484, 20.916], [1.477, 6.231, 22.734], [3.919, 6.234, 22.67], [0.057, 9.785, 19.089], [6.724, 9.734, 22.722], [5.507, 9.865, 14.988], [5.133, 9.692, 19.095], [9.121, 4.49, 20.711], [3.873, 4.488, 20.714], [9.165, 6.233, 22.675], [7.482, 4.894, 18.324], [1.152, 7.978, 20.915], [6.462, 9.31, 16.93], [5.285, 9.735, 21.198], [6.062, 5.901, 17.352], [9.577, 5.149, 16.397], [6.402, 7.985, 20.905], [9.039, 7.494, 13.726], [7.178, 3.725, 11.809], [0.557, 0.692, 16.721], [2.224, 4.324, 12.191], [0.64, 2.55, 12.771], [4.555, 0.997, 12.059], [7.346, 0.014, 13.853], [1.321, 9.118, 16.615], [7.336, 3.787, 14.438], [4.664, 4.463, 17.118]]}, "structure_after_r2SCAN": {"cell_angstrom": [10.5, 10.5, 28.0], "elements": "O O O O O Si Si O O O O O O O Si O O Si O O O Si Si Si Si O O Si O O O Si O Si O O O O O O O Si O O O Si O Si O O Si Si O O Si O Si O O Si Si O O O Si O Si O O Si O Si O O O O Hf Hf O Hf Hf O O O O O O O O Hf O O Hf Hf O Hf O Hf Hf O O O Hf O Hf Hf O Hf O Hf O O O O Hf O Hf Hf O Hf O Hf O Hf O O O O O O O O O O O O O O O Hf Hf Hf O O O O O O Tm Tm Tm Tm O O", "tags": "0001000011000001111000010111010011111001001001101011111011010011100111102112122122111112222121222111112112221121221212221112111222121122212121121111111111", "positions_angstrom": [[8.595, 2.858, 5.266], [7.49, 2.323, 7.576], [4.572, 2.184, 7.86], [6.749, 6.641, 15.494], [8.938, 7.068, 8.517], [7.246, 3.088, 6.167], [4.482, 1.883, 6.271], [7.182, 4.684, 6.449], [4.801, 4.285, 13.104], [4.689, 9.8, 10.084], [0.291, 10.341, 7.93], [3.583, 8.041, 5.814], [9.866, 8.601, 6.224], [5.073, 6.066, 6.378], [10.054, 2.414, 5.868], [9.715, 3.83, 11.804], [0.232, 6.357, 12.28], [3.969, 2.61, 9.334], [2.947, 1.233, 9.494], [5.875, 2.416, 5.587], [7.478, 7.368, 6.416], [3.532, 6.531, 6.418], [8.811, 2.454, 8.498], [3.955, 9.38, 14.512], [6.568, 6.095, 6.952], [8.588, 3.717, 9.462], [2.104, 9.472, 10.436], [3.228, 3.954, 13.366], [2.935, 6.519, 7.938], [3.449, 4.199, 9.579], [10.207, 0.818, 5.53], [3.209, 9.513, 6.401], [2.668, 4.748, 14.657], [0.745, 9.863, 11.266], [5.165, 7.738, 11.676], [0.702, 0.874, 11.731], [8.988, 1.141, 9.412], [2.65, 5.409, 5.604], [6.499, 6.269, 8.573], [4.946, 2.348, 10.563], [4.184, 0.282, 6.026], [2.167, 3.931, 6.145], [1.375, 5.828, 10.007], [8.343, 9.506, 8.043], [10.048, 2.59, 7.478], [7.679, 6.846, 9.551], [2.926, 2.365, 13.232], [9.527, 10.202, 8.94], [8.185, 5.904, 10.739], [0.786, 3.398, 5.442], [1.608, 5.878, 11.615], [3.878, 7.895, 12.616], [9.998, 9.439, 10.284], [2.74, 6.963, 12.006], [-0.007, 7.621, 13.263], [2.064, 4.099, 7.78], [3.199, 10.11, 9.426], [4.09, 7.742, 14.23], [1.741, 9.798, 5.806], [8.434, 4.296, 10.978], [8.673, 8.107, 7.248], [3.147, 9.31, 8.004], [0.639, 8.936, 12.604], [6.379, 10.118, 11.929], [5.884, 8.98, 10.899], [3.262, 2.797, 5.74], [2.335, 5.307, 8.85], [7.087, 8.267, 10.104], [6.015, 1.967, 13.303], [6.288, 3.576, 13.114], [7.687, 9.511, 15.415], [0.245, 10.005, 6.34], [3.619, 3.302, 22.567], [5.25, 3.036, 19.016], [5.651, 1.311, 17.131], [1.177, 3.301, 22.627], [7.056, 1.952, 18.448], [2.327, 5.051, 22.202], [8.827, 8.55, 20.613], [8.776, 3.274, 15.272], [-0.262, 6.8, 21.103], [8.868, 10.306, 22.563], [1.947, 8.108, 17.691], [7.28, 8.087, 17.642], [4.436, 6.762, 18.945], [2.4, 10.758, 18.138], [3.641, 9.566, 12.82], [8.867, 3.305, 22.566], [6.426, 3.303, 22.62], [2.326, 1.55, 22.201], [6.106, 1.553, 20.802], [7.646, 10.571, 18.239], [7.573, 5.052, 22.194], [3.196, 4.906, 18.397], [1.177, 10.299, 22.626], [-0.26, 3.302, 21.097], [8.829, 1.559, 20.609], [0.744, 1.676, 18.374], [3.973, 1.51, 18.392], [9.777, 6.888, 18.982], [4.814, 8.404, 16.925], [2.517, 2.931, 18.398], [2.326, 8.549, 22.203], [9.777, 8.559, 16.749], [1.031, 5.439, 15.551], [4.988, 6.803, 21.093], [6.102, 5.053, 20.803], [7.573, 8.552, 22.195], [2.714, 9.907, 15.305], [8.46, 7.55, 15.527], [3.579, 1.553, 20.615], [8.934, 1.728, 14.086], [6.426, 6.803, 22.618], [3.619, 10.305, 22.572], [8.948, 8.809, 18.513], [3.578, 8.557, 20.616], [3.548, 8.612, 18.496], [7.576, 1.553, 22.192], [0.855, 1.552, 20.811], [-0.258, 10.3, 21.096], [0.698, 7.247, 14.7], [9.157, 5.117, 18.312], [0.104, 3.856, 14.711], [4.989, 3.302, 21.094], [10.17, 3.353, 18.965], [1.543, 5.298, 17.444], [8.166, 2.924, 17.193], [0.853, 5.053, 20.816], [1.179, 6.8, 22.634], [3.622, 6.803, 22.57], [-0.203, 10.35, 18.973], [6.427, 10.303, 22.621], [5.334, 10.17, 14.834], [4.865, 10.257, 19.007], [8.824, 5.058, 20.61], [3.575, 5.057, 20.613], [8.868, 6.802, 22.574], [7.252, 5.38, 18.189], [0.854, 8.547, 20.814], [6.267, 9.786, 16.787], [4.988, 10.304, 21.097], [5.864, 6.415, 17.211], [9.415, 5.58, 16.306], [6.104, 8.554, 20.804], [8.932, 7.827, 13.612], [7.073, 3.834, 11.734], [0.309, 1.297, 16.606], [2.101, 4.44, 12.19], [0.479, 2.593, 12.859], [4.441, 1.116, 12.106], [7.332, 0.275, 13.7], [1.099, 9.684, 16.553], [7.232, 4.034, 14.359], [4.465, 4.995, 16.997]]}, "notes_on_the_results": {"known_limit": "Where our DFT code holds a lanthanide's 4f shell in the core, it uses pslibrary's PAW files with an added f projector. That projector was set by agreement with VASP, so a repeat in VASP isn't wholly independent. "}, "run_times": ["melt and quench of 2 cells with the learned potential PET-MAD, 64 runs (154 atoms): 1,906 to 5,126 s each on 4 vCPUs (AMD EPYC, Intel Xeon).", "r²SCAN relaxation in our DFT code, 128 runs (154 atoms): 114 to 823 s each on 16 vCPUs (AMD EPYC, Intel Xeon).", "HSE06 single point in our DFT code, 4 runs (154 atoms): 477 to 564 s each on 16 vCPUs (AMD EPYC)."]}